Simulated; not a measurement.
{"subject": "a clean grain boundary", "material": "TiO2 (rutile)", "boundary": "(401)[010] symmetric tilt boundary", "method": "Plane-wave PAW DFT in our DFT code, at 0 K, without vibrations or spin–orbit coupling. The cell is a periodic bicrystal of 162 atoms, with two equivalent boundaries about 15 Å apart. r²SCAN relaxed its atoms (to 0.01 eV/Å, from a shaken start in place of the program's test for saddles) and its third vector, with the other two held at r²SCAN's bulk lattice. The boundary's energy is the bicrystal's excess over the perfect crystal, on the same k-points in the plane. The work of separation is the energy to part one boundary into two faces in the same repeat, so it has no plastic work and no larger reconstruction. The faces are as the cut leaves them, and may keep part of the boundary. r²SCAN relaxed the faces on a coarser mesh, and their energy is on the bicrystal's. The values in HSE06 and PBEsol are single points on r²SCAN's structures, scaled evenly to each method's own bulk volume. The bicrystal's mesh has 8 k-points (6 in HSE06), a Gaussian smearing of 0.01 eV is extrapolated to none, and the smooth cutoff's middle is 540 eV in r²SCAN, 510 eV in HSE06 and 510 eV in PBEsol. The search for lower electronic states was on for these energies.", "search": "Potentials only proposed the structures. 4,121 trials, many with annealing, varied the grains' slide and the boundary's number of atoms, in one coincidence cell alone, at the crystal's own composition. Most ran on the learned potential NEP89, and the learned potential PET-MAD ranked the best. The first two searches, which were independent, ended on the same energy. r²SCAN relaxed 4 candidates, and this is the lowest that ended soundly, or the simplest within 0.003 J/m² plus 0.7% of it. The cut is the weakest that the potential found among 78 flat and wavy ones, with the two weakest compared in r²SCAN.", "lab_check": "Too few measurements could be compared to pass or fail our energies of oxides' boundaries. The mean error of r²SCAN was 0.83 J/m² for 2 loosely measured polycrystals, MgO and Al₂O₃ (45% of their size). Two or three ordered boundaries stood for each.", "our_tests": "These are of samples from all our crystals. Of 62 boundaries searched again, about three times as long and from other seeds, 4 fell by 3 to 5% in energy and no other by over 1%. In 30, grains 1.7 times as thick changed the energy by 1.3% on average (at most 6.5%), and the excess volume by 0.03 Å (10% of its mean). Relaxing 13 again, with no symmetry and the program's own tolerances and test for saddles, left 12 within 0.5%, while one grain of the other transformed. On six, VASP's r²SCAN was within 3% of our DFT code's in the work of separation, and in the energy within 4%, or 0.003 J/m² for a twin of 0.02.", "doubts": ["Its work of separation is an upper bound, as a larger repeat or a further search may find a weaker cut.", "Some of these results are doubtful; see the notes after them."], "geometry": {"relation": "The upper grain is the lower one turned by 180° about the boundary's normal.", "disorientation_deg": 43, "lower_grain's_directions": {"x": "[010]", "y": "[-104]"}, "r²SCAN_lattice_constants_A": [4.596, 4.596, 2.953], "in_series": ["symmetric tilt about [010], at 137° (the tilt angle, which is 0° on (001))", "twins by 180° about the boundary's normal"]}, "boundary_energy_J_m2": {"r²SCAN": 1.057, "HSE06": 1.006, "PBEsol": 0.96}, "r²SCAN_plain_faces": {"about": "r²SCAN relaxed the perfect crystal's slab, 14 Å thick or more and in its smallest repeat, at the flat cut on this plane that the potential found weakest. Where the grains' planes differ, it's the mean of their two slabs. Those faces may be polar, and then lie far above the reconstructed ones that a real crystal would have. The work to those faces is the work of that cleaving less the boundary's energy.", "work_of_cleaving_the_perfect_crystal_J_m2": 2.17, "work_of_separation_to_those_faces_J_m2": 1.12}, "r²SCAN_form": {"about": "A bond joins unlike atoms within 2.48 Å, so any between like atoms go uncounted. An atom is disturbed if its nearest shells, of twelve or more atoms, lie, as a root mean square, over a tenth of the shortest bond from their places in either grain. A hole's radius is the distance from its middle to the nearest nucleus. Counts are for one boundary.", "excess_volume_A3_per_A2": 0.52, "repeat_in_coincidence_cells": 1, "repeat's_area_A2": 58.3, "the_boundary's_plane_is": "no mirror or glide plane", "disturbed_atoms_per_nm2": 75.5, "net_bonds_missing_per_nm2": 6.9, "bonds_cut_in_separation_per_nm2": 13.7, "shortest_distances_A": {"bicrystal": {"O–O": 2.34, "O–Ti": 1.77, "Ti–Ti": 2.89}, "bulk": {"O–O": 2.54, "O–Ti": 1.95, "Ti–Ti": 2.95}}, "roomiest_hole's_radius_A": {"bicrystal": 2.37, "bulk": 1.82}}, "r²SCAN_sites": {"about": "The 12 most disturbed of the boundary's unlike sites, and then the bulk's.", "columns": ["element", "height_over_the_boundary_A", "in_each_repeat", "bonds", "shortest_bond_A", "mean_bond_A", "voronoi_volume_A3", "bader_charge_e"], "rows": [["O", 0.71, 1, 3, 1.94, 1.96, 13.6, -1.19], ["O", -0.83, 1, 2, 1.77, 1.79, 14.8, -1.05], ["O", 0.12, 1, 3, 1.9, 1.96, 12.7, -1.17], ["Ti", -1.03, 1, 5, 1.77, 1.9, 8.5, 2.32], ["Ti", 1.68, 1, 5, 1.81, 1.88, 8.7, 2.27], ["Ti", -1.76, 1, 5, 1.81, 1.91, 8.2, 2.33], ["Ti", 2.26, 1, 5, 1.81, 1.92, 9.4, 2.32], ["O", 1.61, 1, 3, 1.91, 2.0, 14.7, -1.19], ["O", -0.35, 1, 2, 1.77, 1.82, 14.5, -1.06], ["O", 0.02, 1, 3, 1.82, 2.01, 12.5, -1.18], ["O", -1.61, 1, 3, 1.85, 1.98, 12.4, -1.2], ["O", 2.83, 1, 3, 1.91, 1.93, 12.0, -1.19], ["Ti", "bulk", null, 6, 1.95, 1.96, 7.6, 2.38], ["O", "bulk", null, 3, 1.95, 1.96, 11.8, -1.19]]}, "band_edges_eV": {"about": "The bicrystal's levels are of its sampled k-points alone, which can miss their extremes by tenths of an eV, and a level within about 0.05 eV of an edge can't be told from it. The grains' edges are the perfect crystal's, aligned by the potentials at the atoms in their middles, and where the grains differ, the edge nearer to midgap is taken, and their offset alone narrows the cell's gap. A level beyond its edge, or a gap wider than the crystal's, comes from that sampling or the thin grains, and means only that no level was found in the gap there.", "r²SCAN": {"gap": 2.34, "the_perfect_crystal's_gap": 2.21, "highest_filled_level_over_the_valence_edge": -0.21, "lowest_empty_level_over_the_conduction_edge": 0.11, "upper_grain's_edges_over_the_lower's": -0.19}, "HSE06": {"gap": 3.48, "the_perfect_crystal's_gap": 3.41, "highest_filled_level_over_the_valence_edge": -0.23, "lowest_empty_level_over_the_conduction_edge": 0.11, "upper_grain's_edges_over_the_lower's": -0.27}, "PBEsol": {"gap": 2.03, "the_perfect_crystal's_gap": 1.86, "highest_filled_level_over_the_valence_edge": -0.21, "lowest_empty_level_over_the_conduction_edge": 0.12, "upper_grain's_edges_over_the_lower's": -0.16}}, "r²SCAN_other_forms": [{"repeat_in_coincidence_cells": 1, "boundary_energy_J_m2": 1.062, "excess_volume_A3_per_A2": 0.47}, {"repeat_in_coincidence_cells": 1, "boundary_energy_J_m2": 1.063, "excess_volume_A3_per_A2": 0.61}], "r²SCAN_structure": {"about": "The relaxed bicrystal, in Cartesian Å. One boundary lies at z = 14.97, and the other at about -1.", "cell": [[4.596, 0.0, 0.0], [0.0, 12.675, 0.0], [-0.357, 5.891, 29.946]], "atoms": ["Ti 1.89 8.10 0.08", "O 3.45 5.68 0.31", "O 1.13 4.18 0.36", "O 3.42 1.01 0.55", "Ti 0.07 2.43 0.63", "O 1.32 12.10 0.66", "Ti 0.03 10.79 0.82", "O 3.20 8.62 1.29", "O 0.91 7.06 1.42", "Ti 0.08 5.34 1.58", "O 3.71 3.54 1.86", "O 1.34 1.96 1.90", "Ti 2.30 12.89 2.28", "O 3.48 11.46 2.29", "O 0.75 9.78 2.43", "Ti 4.35 8.10 2.61", "O 1.42 4.73 2.98", "O 3.67 6.33 2.99", "Ti 2.38 3.09 3.20", "O 3.28 1.35 3.46", "O 1.02 12.43 3.54", "Ti 0.01 10.70 3.91", "O 1.38 7.51 4.07", "O 3.62 9.10 4.11", "Ti 2.27 5.86 4.26", "O 0.95 2.52 4.56", "O 3.24 4.09 4.58", "Ti 0.01 13.53 4.89", "O 3.64 11.85 5.13", "O 1.36 10.24 5.16", "Ti 2.24 8.49 5.45", "O 0.92 5.29 5.64", "O 3.21 6.85 5.70", "Ti 0.04 3.61 5.85", "O 3.69 1.88 6.19", "O 1.37 12.99 6.20", "Ti 2.34 11.28 6.53", "O 0.90 8.04 6.76", "O 3.21 9.62 6.79", "Ti 0.00 6.34 7.01", "O 1.39 3.06 7.23", "O 3.70 4.63 7.27", "Ti 2.25 14.07 7.50", "O 3.23 12.36 7.83", "O 0.91 10.79 7.84", "Ti -0.04 9.06 8.18", "O 1.39 5.82 8.32", "O 3.68 7.38 8.39", "Ti 2.36 4.18 8.58", "O 3.24 2.43 8.87", "O 0.96 13.50 8.90", "Ti -0.01 11.82 9.14", "O 1.35 8.59 9.45", "O 3.65 10.16 9.47", "Ti 2.32 6.81 9.77", "O 0.98 3.58 9.91", "O 3.21 5.16 9.95", "Ti -0.01 14.65 10.11", "O 3.57 12.92 10.49", "O 1.32 11.32 10.57", "Ti 2.22 9.59 10.83", "O 0.93 6.35 11.04", "O 3.18 7.94 11.05", "Ti 0.24 4.57 11.42", "O 3.85 2.90 11.60", "O 1.11 13.89 11.74", "Ti 2.30 12.46 11.74", "O 3.26 10.72 12.13", "O 0.89 9.14 12.16", "Ti -0.08 7.33 12.45", "O 3.69 5.61 12.60", "O 1.40 4.05 12.73", "Ti -0.03 14.56 13.21", "O 3.27 13.25 13.37", "Ti -0.07 10.24 13.39", "O 1.18 11.67 13.48", "O 3.47 8.49 13.67", "O 1.14 7.00 13.71", "Ti 2.70 4.57 13.94", "O 3.92 3.30 14.14", "O 1.08 14.07 14.62", "Ti 2.07 12.62 14.87", "Ti 2.16 7.95 14.89", "O 3.50 11.05 15.00", "O 0.97 9.45 15.06", "O 2.99 6.09 15.09", "O 2.07 3.85 15.68", "Ti -0.14 10.31 16.36", "O 3.41 8.57 16.43", "O 1.07 7.04 16.44", "O 1.09 11.82 16.49", "O 2.86 13.63 16.59", "Ti 2.05 5.53 16.65", "Ti 2.18 15.35 17.23", "O 3.51 5.91 17.66", "Ti -0.21 7.72 17.74", "O 1.17 4.29 17.80", "O 3.14 10.87 17.89", "O 0.80 9.29 17.93", "Ti 2.12 12.54 17.96", "O 1.15 14.23 18.36", "O 3.51 15.81 18.37", "Ti -0.09 4.97 19.05", "O 3.06 8.13 19.12", "O 0.79 6.58 19.16", "Ti 2.18 9.82 19.17", "O 1.18 11.52 19.42", "O 3.49 13.08 19.43", "Ti -0.21 14.76 19.82", "O 3.01 5.37 20.22", "O 0.66 16.42 20.28", "Ti 2.11 7.14 20.56", "O 3.49 10.33 20.60", "O 1.20 8.79 20.67", "Ti -0.18 11.98 20.69", "O 2.98 15.30 21.07", "O 0.72 13.72 21.10", "Ti 2.11 4.36 21.56", "O 3.50 7.58 21.80", "O 1.20 6.02 21.84", "Ti -0.18 9.28 21.99", "O 3.04 12.55 22.14", "O 0.74 10.99 22.18", "Ti 2.13 14.21 22.41", "O 3.52 4.85 22.88", "O 1.26 15.94 22.90", "Ti -0.18 6.58 23.29", "O 3.04 9.77 23.30", "O 0.75 8.23 23.37", "Ti 2.13 11.42 23.41", "O 3.58 14.82 23.69", "O 1.22 13.20 23.75", "Ti -0.14 16.48 24.15", "O 0.75 5.48 24.55", "O 3.06 7.04 24.56", "Ti 2.06 8.75 24.81", "O 3.45 11.99 24.81", "O 1.18 10.43 24.86", "Ti -0.26 13.59 24.92", "O 0.73 15.44 25.60", "O 3.09 17.01 25.62", "Ti 2.12 6.03 26.01", "O 3.44 9.28 26.04", "O 1.10 7.70 26.09", "O 3.07 14.28 26.17", "Ti -0.15 10.85 26.24", "O 0.73 12.66 26.31", "Ti 2.06 15.89 26.74", "Ti 2.19 13.03 27.32", "O 1.38 17.61 27.39", "O 3.15 6.75 27.49", "O 3.17 11.52 27.53", "O 0.83 9.99 27.55", "Ti -0.22 8.26 27.61", "O 2.17 14.72 28.29", "O 1.25 12.48 28.88", "O 3.27 9.11 28.92", "O 0.74 7.52 28.98", "Ti 2.08 10.61 29.08", "Ti 2.17 5.95 29.10", "O 3.16 17.17 29.35", "O 0.32 15.26 29.83"]}, "notes_on_the_results": {"doubts": ["In our r²SCAN runs a stack of (101) twins, which is the α-PbO₂ structure, lies below rutile, so a boundary can gain by growing it.", "Few or none of the search's random starts led straight to this form, so a lower one may well exist.", "The grains are distorted even in their middles (an atom's neighbours lie up to 0.14 Å from their places), so the two boundaries interact. ", "Its other forms may differ from it only in their grains' thickness.", "54% of the cell's atoms fit neither grain, so this is a wide layer, perhaps of another phase, whose energy needn't be a sharp boundary's and may depend on the cell."]}, "run_times": ["search for the boundary's low forms, on the learned potential NEP89 (in LAMMPS) and the learned potential PET-MAD, 4 runs: 1,716 to 2,338 s each on 16 vCPUs (AMD EPYC).", "r²SCAN relaxation of the bulk, in our DFT code (6 atoms): 9 s on 16 vCPUs (AMD EPYC).", "r²SCAN relaxation of one form of the boundary, with single points of it and of the perfect crystal, in our DFT code, 4 runs (162 to 186 atoms): 256 to 360 s each on 16 vCPUs (AMD EPYC, Intel Xeon).", "r²SCAN single points of the bicrystal and the perfect crystal, in our DFT code (162 atoms): 878 s on 16 vCPUs (Intel Xeon).", "search for the weakest cut, on the learned potential PET-MAD (162 atoms): 257 s on 16 vCPUs (AMD EPYC).", "r²SCAN relaxation and single point of the cleaved cell, in our DFT code, 3 runs (84 to 162 atoms): 15 to 37 s each on one H100.", "HSE06 relaxation of the bulk, in our DFT code (6 atoms): 50 s on 16 vCPUs (AMD EPYC).", "HSE06 single points of the bicrystal and the perfect crystal, in our DFT code (162 atoms): 103 s on one H100.", "HSE06 single point of the cleaved cell, in our DFT code (162 atoms): 89 s on one H100.", "PBEsol relaxation of the bulk, in our DFT code (6 atoms): 7 s on 16 vCPUs (AMD EPYC).", "PBEsol single points of the bicrystal and the perfect crystal, in our DFT code (162 atoms): 14 s on one H100.", "PBEsol single point of the cleaved cell, in our DFT code (162 atoms): 14 s on one H100.", "r²SCAN single points of the bicrystal and the perfect crystal, in our DFT code, 2 runs (180 to 186 atoms): 22 s each on one H100.", "search for the perfect crystal's weakest flat cut, on the learned potential PET-MAD (84 atoms): 99 s on 8 vCPUs (AMD EPYC)."]}